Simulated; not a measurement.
{"fragment": "Ru(CO)3", "formula": "RuC3O3", "face": "Ru(10-11)", "about": "Part of a network of reactions for the thermal atomic layer deposition of Ru on itself. The slab was cut from the crystal at rev-vdW-DF2's lattice (a = 2.711, c = 4.276 Å), and is 6.5 Å thick, with its lowest 50% of atoms held. In rev-vdW-DF2 its surface energy is 10% above that of the lowest face that was tried, (0001). In rev-vdW-DF2's tests of this slab with Cl, CO and an adatom, a finer k-mesh than the energies' moved an energy of adsorption by up to 0.02 eV (1.0%), a wider cell (where the site was the same) by 0.008 eV (0.4%), and more held layers by 0.09 eV (4.8%), where the percentages are of those energies' mean size.", "method": "Plane-wave PAW DFT. rev-vdW-DF2 made the structures and vibrations, from starts that learned potentials proposed, and r²SCAN+rVV10, optB88-vdW and RPBE are single points on those structures. optB88-vdW is close kin to rev-vdW-DF2, so their agreement shows little, and RPBE has no dispersion, so it binds large fragments too weakly. A star marks what is adsorbed. Each fragment is alone in its cell on a clean face, where a film that grows is crowded and rough. Energies are electronic, with no zero-point energy unless they say so. The slab is Ru56, with its lowest 28 atoms held, in a cell of 0.93 nm² by 25 Å, with a dipole correction. Its k-mesh is 2×2 shifted for structures and 3×3 for energies, which are extrapolated from a Gaussian smearing of 0.2 eV. Each energy had a search for lower electronic states. rev-vdW-DF2's also tested for a magnet, and the other methods have spin only where it found one. Free molecules and solids were relaxed in rev-vdW-DF2 too, in cells and meshes of their own, and each method has one cutoff for them and the slab. Atoms count as bonded within 1.22 times the sum of their covalent radii plus 0.1 Å, and hollows of different stacking aren't told apart. Wavenumbers are with the slab held still, so by the reduced mass the stretch of a bond to one of its atoms is too low, by up to about half where that atom is much the lighter.", "search": "The learned potential PET-MAD relaxed 112 starts, which were made by docking it at random sites. It then tried 96 changes to the lowest. Another learned potential relaxed 144 more starts. DFT relaxed 5 of the proposed structures.", "known_errors": ["Against 9 binding energies of H, O and small molecules on Ru, Rh and Ir, derived from measurements, the mean absolute error was 0.33 eV (29% of the mean size) in rev-vdW-DF2, 0.49 (43%) in r²SCAN+rVV10, 0.33 (29%) in optB88-vdW and 0.29 (25%) in RPBE. In rev-vdW-DF2, all of them were too strong. RPBE's error is mostly that of NH₃ and two alkanes, which it binds too weakly or not at all. In rev-vdW-DF2, 7 differences between them of over 0.2 eV (0.61 on average) were 25% off, and 100% had the right sign. So rev-vdW-DF2 missed our pass mark (0.2 eV and 25%, with differences under 50% off and 85% right in sign). Trends between faces are barely tested. No measured case had a halogen, a precursor or a large ligand, or was on Mo or a compound.", "In all 26 whole reactions that were checked against tabulated enthalpies (of metal halides, carbonyls and RuO₄), all four methods put the way from the gaseous precursor to the film too far uphill, by a mean 1.6 to 1.9 eV a molecule (47% to 57% of the mean size). Their spread doesn't show this error, and how it's shared among the steps is unknown.", "A random 75 early fragments were searched again, about three times as hard and from another seed. In rev-vdW-DF2 that found a state over 0.1 eV lower (3% of a mean formation energy) in 6 of them, by at most 0.8 eV. The larger ones among them had had about 50 to 65 starts on PET-MAD, where later ones have 112."], "first_starts_that_became_something_else_on_PET-MAD": {"Ru(CO)2* + CO*": 7}, "formation_energy_eV": {"reaction": "Ru(solid) + 3 CH4(g) + 3 H2O(g) → Ru(CO)3* + 9 H2(g)", "rev-vdW-DF2": 3.34, "r²SCAN+rVV10": 3.75, "optB88-vdW": 3.21, "RPBE": 4.81, "range": "1.60 eV, 42% of their mean size (0.54 eV without RPBE)", "signs": "agree"}, "in_rev-vdW-DF2": {"bonded": "Ru to 4 Ru; C to 4 Ru; C to 2 Ru; O to 2 Ru", "bonds_to_the_slab_Å": {"Ru1–Ru(s)": [2.6, 2.63, 2.76, 2.81], "C2–Ru(s)": [2.15, 2.18, 2.21, 2.26], "C6–Ru(s)": [2.03, 2.03], "O7–Ru(s)": [2.24, 2.32]}, "own_bonds_Å": {"Ru1–O3": 2.33, "C2–O3": 1.27, "Ru1–C4": 1.89, "C4–O5": 1.16, "Ru1–C6": 2.06, "C6–O7": 1.31}, "bader_charge_e": -1.18, "bader_charges_e": {"Ru1": 0.52, "C2": 0.31, "O3": -1.05, "C4": 0.92, "O5": -1.09, "C6": 0.25, "O7": -1.03}, "work_function_eV": {"clean": 5.2, "with_it": 5.58}, "d_band_centre_of_the_bonded_atoms_when_clean_eV": -1.38, "largest_move_of_a_slab_atom_Å": 0.09, "wavenumbers_cm-1": "35 56 101 130 160 170 213 222 254 287 323 366 394 400 416 436 454 569 1142 1305 1974", "poses_and_their_eV_above_it_on_the_structures_mesh": [["Ru to 4 Ru; C to 4 Ru; C to 2 Ru; O to 2 Ru", 0.0], ["Ru to 4 Ru; C to 2 Ru (×2); O to 2 Ru (×2)", 0.03], ["Ru to 4 Ru; C to 3 Ru; C to 1 Ru", 0.04], ["Ru to 4 Ru; C to 3 Ru; C to 2 Ru", 0.05], ["Ru to 4 Ru; C to 3 Ru; O to 1 Ru", 0.13]], "structure_Å": "Ru1 0.00 0.00 1.80; C2 0.03 2.71 1.01; O3 0.20 2.29 2.19; C4 -1.25 -0.25 3.19; O5 -2.08 -0.43 3.98; C6 0.08 -1.98 1.24; O7 0.08 -3.25 1.58; Ru(s) 1.30 -1.31 -0.24; Ru(s) 1.29 1.41 -0.26; Ru(s) -1.38 1.39 0.05; Ru(s) -1.41 -1.29 0.04; Ru(s) 1.32 4.09 -0.23; Ru(s) -1.34 4.11 0.07; Ru(s) 1.29 -4.02 -0.24; Ru(s) -1.39 -4.04 0.09"}, "notes_on_the_results": {"doubts": ["It has a ligand that touches its Ru only by another atom than the usual C, which is 2.82 Å away."]}, "run_times": ["a search for a fragment's poses with the learned potential PET-MAD (63 atoms): 592 s on 16 vCPUs (AMD EPYC).", "relaxations with a learned potential, and not DFT (63 atoms): 25 s on one shared H100.", "rev-vdW-DF2 relaxation of a slab, 6 runs (56 to 63 atoms): 27 to 243 s each on 16 vCPUs (AMD EPYC, Intel Xeon).", "rev-vdW-DF2 single point on a slab, with a search for lower electronic states, 4 runs (56 to 63 atoms): 19 to 447 s each on 16 vCPUs (AMD EPYC, Intel Xeon).", "r²SCAN+rVV10 single point on a slab, with a search for lower electronic states, 2 runs (56 to 63 atoms): 107 to 448 s each on 16 vCPUs (AMD EPYC, Intel Xeon).", "optB88-vdW single point on a slab, with a search for lower electronic states, 2 runs (56 to 63 atoms): 43 to 68 s each on 16 vCPUs (AMD EPYC, Intel Xeon).", "RPBE single point on a slab, with a search for lower electronic states, 2 runs (56 to 63 atoms): 29 to 42 s each on 16 vCPUs (AMD EPYC).", "rev-vdW-DF2 force constants of an adsorbate by finite differences in the DFT code, 2 runs (63 atoms): 186 to 267 s each on 16 vCPUs (AMD EPYC)."]}